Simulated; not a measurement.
{"formula": "Mg5Pt4Ag", "space_group": "P4/mmm", "property": "plasma frequency and Fermi velocity", "method": {"name": "r²SCAN", "program": "The DFT code and BoltzTraP2 26.3.1", "known_error": "In our tests on 28 metals, its plasma frequencies missed the measured ones by 13% in the median and were mostly too high, most of all in the magnets Fe and FeSn, at 1.7 and 2.6 times the measured."}, "notes": ["BoltzTraP2 interpolated the bands from 155 irreducible k-points. The sums over the Fermi surface are at 300 K, without spin–orbit coupling. The plasma frequency is Drude's, unscreened. All electrons are taken to have one mean free path λ, which isn't calculated. Correlations that make electrons heavier are left out."], "values": {"plasma_frequency_eV": 6.55, "rms_fermi_velocity_1e5_m_per_s": 10.8, "resistivity_times_mean_free_path_1e-16_ohm_m2": 13.5, "lowest_plasma_frequency_eV": 5.8, "highest_plasma_frequency_eV": 7.83, "resistivity_times_mean_free_path_along_best_axis_1e-16_ohm_m2": 11.0, "resistivity_times_mean_free_path_along_worst_axis_1e-16_ohm_m2": 15.3}, "structure": {"cell": {"a": 3.012, "c": 17.597}, "sites": [["Mg", "1a", 0, 0, 0], ["Mg", "2g", 0, 0, 0.194], ["Mg", "2g", 0, 0, 0.3866], ["Pt", "2h", 0.5, 0.5, 0.0973], ["Pt", "2h", 0.5, 0.5, 0.2926], ["Ag", "1d", 0.5, 0.5, 0.5]], "relaxed_in": "r²SCAN", "starting_structure": "a calculated one from the Alexandria database"}, "ground_state": {"method": "r²SCAN", "program": "dft", "energy_above_hull_meV_per_atom": 11, "magnetic_order": "none"}, "notes_on_the_results": {"notes": ["The plasma frequency is 5.80 eV in the ab plane and 7.83 along c, with a root mean square of 6.55. On their own k-mesh, these sums have 0.23 states per eV and atom at the Fermi level.", "The resistivity times λ is 15.3 × 10⁻¹⁶ Ω m² in the ab plane and 11.0 along c, with a harmonic mean of 13.5."]}, "run_times": {"this_property": ["r²SCAN single point with band energies (10 atoms, 324 k-points, bands at 63 k-points): 18 s on 4 vCPUs (AMD EPYC).", "r²SCAN single point with band energies, 2 runs (10 atoms, 324 k-points): 9 s (bands at 155 k-points) and 13 s (bands at 320 k-points) on 16 vCPUs (AMD EPYC).", "BoltzTraP2, band interpolation and Boltzmann transport, 2 runs (10 atoms, 13 bands): 18 s (63 irreducible k-points) and 20 s (155 irreducible k-points) on 4 vCPUs (AMD EPYC).", "Together these used 9.6 vCPU-minutes."]}}